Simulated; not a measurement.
{"formula": "HfTe2", "space_group": "P-3m1", "property": "electron–phonon coupling and superconductivity", "method": {"name": "An attempt at harmonic phonons and their coupling to the electrons by linear response in r²SCAN, without spin–orbit coupling, and then at the isotropic Eliashberg equations, with an assumed μ* of 0.13, the conventional value (arXiv:cond-mat/9604124), which we take at the phonons' root mean square energy", "program": "dft"}, "notes": ["The DFT code relaxed the crystal again in r²SCAN, where its volume is 5.4% larger and its cell's proportions change by 3%. Linear response gave its harmonic phonons and their coupling to the electrons, on a mesh that stands for a supercell 12 Å wide. The electrons' smearing of 0.4 eV, with which the phonons were calculated, can hide a weak charge-density wave. For the sums over the Fermi surface, the phonons and their coupling were interpolated onto a much denser mesh.", "The second relaxation and the linear response have no dispersion forces."], "caution": "Some of these results are doubtful; see the notes after them.", "values": {"electron_phonon_coupling_lambda": null, "superconducting_temperature_K": null}, "structure": {"cell": {"a": 3.977, "c": 6.758}, "sites": [["Hf", "1a", 0, 0, 0], ["Te", "2d", "1/3", "2/3", 0.2579]], "relaxed_in": "r²SCAN+rVV10", "starting_structure": "a calculated one from the Materials Project"}, "ground_state": {"method": "r²SCAN+rVV10", "program": "dft", "energy_above_hull_meV_per_atom": 0, "magnetic_order": "none"}, "notes_on_the_results": {"notes": ["No value is given. It is a semimetal or a poor metal, with a plasma energy of 0.5 eV in r²SCAN, whose few carriers depend too much on the functional and the mesh.", "λ isn't converged: on half as many points along each axis of the mesh for the Fermi surface, it differs by 54%. The run's numbers follow all the same. They may be far off.", "Coupling: λ = 0.14, with 0.07 states per eV per atom at r²SCAN's Fermi level. The density of states is averaged over much less than 0.1 eV, and a mean over that range differs from it. The phonons that couple have a logarithmic mean of 9.1 meV and a root mean square of 10.5 meV, so λ⟨ω²⟩ = 15 meV². That product goes inversely as the mass of the atoms that move, so it weighs light atoms most, and compares the strength of scattering only between crystals of like masses. The highest phonon is 22.9 meV.", "Phonons under 10.2 meV give half of λ. By wavevector, the 1% of the zone that couples most strongly gives half. The three lowest of the 9 branches give 44%. By the atoms that move, Hf gives 0.04 and Te gives 0.09.", "Transition: the isotropic Eliashberg equations give none down to 0.1 K with an assumed repulsion of μ* = 0.13, or even 0.10.", "The coupling makes the electrons 1 + λ = 1.14 times as heavy, and with that their heat capacity over the temperature is γ = 0.58 mJ/(mol K²) per formula unit. The bands alone give a plasma energy of E = 0.5 eV and a Fermi speed of v = 0.23 × 10⁶ m/s, in the mean over directions. With no isotropic transition, no gap, penetration depth or coherence length is given.", "With an eighth of the points on the mesh for the Fermi surface, λ comes out 54% higher. That is usually mostly the coarser mesh's own error, and no error bar. The density of states on the mesh for the Fermi surface is 8% above the converged one, so λ is probably about as much too high. The figure that is given for the states at the Fermi level is the converged one, and not the mesh's. The phonons' own mesh wasn't refined. At q = (0.5, 0, 0) and q = (0.5, 0, 0.5) in the reciprocal axes of the cell that is given, where a distortion would double the primitive cell, the phonons are merely interpolated, so an instability there could be missed.", "The remaining notes are on the crystal's structure and ground state.", "Spin–orbit coupling takes the ground state's density of states at the Fermi level from 0.12 to 0.21 per eV per atom."], "on_the_method": {"known_error": "In our tests on 39 superconductors it gave 0.3 to 5.5 times the measured transition temperature, and typically 1.3 times, on 20 its λ was typically 1.5 times the value inferred from experiment, and a few metals that hardly superconduct, or don't, got transitions of up to 12 K. Those runs had passed the checks that this one failed."}}, "run_times": {"this_property": ["r²SCAN single point (3 atoms, 144 k-points): 5 s on 4 vCPUs (AMD EPYC).", "r²SCAN relaxation (3 atoms, 450 k-points, 6 steps): 11 s on 4 vCPUs (AMD EPYC).", "r²SCAN relaxation (3 atoms, 2,890 k-points, 2 steps): 12 s on 16 vCPUs (AMD EPYC).", "r²SCAN DFPT electron–phonon coupling with its ground state, Boltzmann resistivity and Eliashberg equations (3 atoms, 486 k-points, 18-point q-mesh, 9,216-point fine k- and q-mesh): 16 min on 16 vCPUs (AMD EPYC).", "Together these used 4.3 vCPU-hours."]}}